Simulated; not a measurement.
{"formula": "Tl2CoCr2Se6", "space_group": "C2/m", "property": "orbital make-up of the electronic states", "method": {"name": "r²SCAN, with Löwdin's projections of the states", "program": "our DFT code", "known_error": "In our tests on 61 crystals, our DFT code and VASP agreed within 0.05 eV on a centre and 1 point on a share nine times in ten, but another choice of orbitals often changes a share by 10 to 60% of itself, and typically moves a centre by 0.1 eV, or by 0.3 for an early metal's d and 0.7 for a metal's p."}, "notes": ["Our DFT code projects the states on free atoms' orbitals, made orthogonal by Löwdin's method, and our own script averages over energy, so counts and shares are approximate.", "A shell's centre is the mean energy of the middle 80% of its filled states, over all its element's atoms, and its marks are the means around their 10% and 90% points. Its count includes its share of the bonds, so a formally empty shell has one too.", "Energies are from the Fermi level, and states are counted down to −12 eV, or −17 for Tl 6s, Tl 6p, Cr 3d and Se 4p. A shell may have gaps between its marks, so its centre is a mean and needn't be a level. Weight in a distant band can pull a mark far out, and the centre too.", "Densities of states are of both spins, and are converged to about 5%, except beside narrow peaks and in dips. Those at the Fermi level are averaged over about 0.1 eV, so beside a steep edge they take in its tail.", "The rest of the states lies in shells that aren't named, such as most elements' outer s, or in no orbital, as between the atoms. Most metals' empty p shells aren't projected on, so their neighbours' counts and shares take in part of that weight.", "These states are calculated without spin–orbit coupling, which would split Se 4p and Tl 6p.", "The remaining notes are on the crystal's structure and ground state.", "Without a U, r²SCAN can turn an insulating sulfide or selenide with moments into a metal, as r²SCAN did GaV₄S₈ in our tests, though most such metals had no gap in HSE06 either.", "r²SCAN can give a metal moments that are too large, or that the real one lacks, and can choose the wrong order."], "values": {"filled_shells": {"Tl 6s": {"electrons_per_atom": 1.8, "centre_eV": -5.12, "lower_mark_eV": -6.8, "upper_mark_eV": -1.7}, "Tl 6p": {"electrons_per_atom": 1.0, "centre_eV": null, "lower_mark_eV": null, "upper_mark_eV": -1.2}, "Co 3d": {"electrons_per_atom": 7.7, "centre_eV": -1.55, "lower_mark_eV": -3.4, "upper_mark_eV": -0.5}, "Cr 3d": {"electrons_per_atom": 4.7, "centre_eV": -2.1, "lower_mark_eV": -4.7, "upper_mark_eV": -0.9}, "Se 4p": {"electrons_per_atom": 4.5, "centre_eV": -2.86, "lower_mark_eV": -5.1, "upper_mark_eV": -0.8}}, "states_at_the_fermi_level_per_eV_per_atom": 0.32, "mean_states_per_eV_per_atom_in_ranges_from_the_fermi_level": {"−1.5 to 0 eV": 0.89, "−0.3 to 0 eV": 0.39, "0 to 0.3 eV": 0.25, "0 to 1.5 eV": 0.29}, "shares_at_the_fermi_level_percent": {"Se 4p": 69, "Co 3d": 12, "Cr 3d": 10, "Tl 6s": 5, "Tl 6p": 2, "the rest": 3}, "states_at_the_fermi_level_per_eV_per_atom_of_its_element": {"Tl 6s": 0.091, "Tl 6p": 0.029, "Co 3d": 0.42, "Cr 3d": 0.17, "Se 4p": 0.4}}, "structure": {"cell": {"a": 6.345, "b": 11.007, "c": 7.8, "beta": 107.15}, "sites": [["Tl", "4g", 0, 0.1693, 0], ["Co", "2c", 0, 0, 0.5], ["Cr", "4h", 0, 0.3291, 0.5], ["Se", "4i", 0.2572, 0, 0.3249], ["Se", "8j", 0.2259, 0.1593, 0.6791]], "relaxed_in": "r²SCAN", "starting_structure": "a calculated one from the Alexandria database"}, "ground_state": {"method": "r²SCAN", "program": "our DFT code", "energy_above_hull_meV_per_atom": 41, "magnetic_order": "ferromagnetic"}, "notes_on_the_results": {"notes": ["Part of Tl 6p lies far down, among the s bands, which pull its lower mark down to −13.2 eV, and can pull its centre too, which comes out at −5.31 eV, so neither is given as a value.", "Within 1.5 eV of the Fermi level the density of states, per eV and atom and averaged over about 0.1 eV, is highest (1.24) at −1.05 eV. Within 1.5 eV of the Fermi level it is lowest (0.009) at +0.65 eV."]}, "run_times": {"this_property": ["Our DFT code, r²SCAN single point with density of states (11 atoms, 245 k-points, 1,521-point k-mesh for the density of states, spin-polarised): 3.4 min on 16 vCPUs (Intel Xeon)."]}}